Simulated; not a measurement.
{"formula": "PdZrF6", "space_group": "R-3", "property": "electronic permittivity and Born charges", "method": {"name": "HSE06 perturbation theory, with the ions held, on the structure from r²SCAN, in its magnetic order and averaged over that order's domains", "program": "dft", "known_error": "In our tests of HSE06 on 15 magnetic insulators, beside four in which it gave no value or didn't finish, the electronic permittivity was typically 6% from the measured one, and no crystal's mean error was much over 10%, except in two compounds of Eu, whose values were 20 and 51% too high, but no tested crystal had a moment on a 4d or 5d metal."}, "notes": ["The indices and the reflectance, at normal incidence, hold well below the gap and above the vibrations, and the polarisability is by Clausius and Mossotti's relation. A single permittivity is a mean over directions, and the single index and the reflectance follow from the mean electronic permittivity. The principal indices are listed lowest first, and the birefringence is their spread.", "Tensors have x along a and y in the plane of a and b, and a Born tensor is that of the atom at its site's listed position, with a row for each direction of the field.", "The structure's stability wasn't tested in HSE06.", "The remaining notes are on the crystal's structure and ground state.", "r²SCAN can choose the wrong magnetic order, or give one to a crystal that really has none."], "caution": "The crystal's structure or ground state is in some doubt; see the notes after the results.", "values": {"electronic_permittivity": 2.39, "refractive_index": 1.55, "principal_refractive_indices": [1.536, 1.536, 1.566], "birefringence": 0.03, "reflectance_below_the_gap": 0.046, "electronic_polarisability_Å3_per_formula_unit": 9.31, "electronic_permittivity_tensor": [[2.36, 0, 0], [0, 2.36, 0], [0, 0, 2.45]], "born_charges_e": [{"site": "Pd", "mean": 2.52, "tensor": [[2.42, -0.26, 0], [0.26, 2.42, 0], [0, 0, 2.71]]}, {"site": "Zr", "mean": 5.04, "tensor": [[4.95, 0.55, 0], [-0.55, 4.95, 0], [0, 0, 5.22]]}, {"site": "F", "mean": -1.26, "tensor": [[-1.38, -0.57, 0.76], [-0.47, -1.07, 0.52], [0.73, 0.57, -1.32]]}]}, "structure": {"cell": {"a": 5.379, "c": 14.744}, "sites": [["Pd", "3a", 0, 0, 0], ["Zr", "3b", 0, 0, 0.5], ["F", "18f", 0.0121, 0.3808, 0.2461]], "relaxed_in": "r²SCAN", "starting_structure": "a calculated one from the Materials Project"}, "ground_state": {"method": "r²SCAN", "program": "dft", "energy_above_hull_meV_per_atom": 40, "magnetic_order": "antiferromagnetic"}, "notes_on_the_results": {"notes": ["The remaining notes are on the crystal's structure and ground state.", "Without a U, the gap in r²SCAN of a compound with moments on an open d shell can be several times too narrow."]}, "run_times": {"this_property": ["HSE06 single point (16 atoms, 18 k-points, spin-polarised): 29 s on 16 vCPUs (AMD EPYC).", "HSE06 DFPT permittivity and Born charges with their ground state (16 atoms, 18 k-points, spin-polarised): 7.0 min on 32 vCPUs (AMD EPYC).", "Together these used 3.9 vCPU-hours."]}}